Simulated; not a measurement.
{"series": "added HX (0.8 per nm², or 1/9 for each (1×1) cell of the unreconstructed face), on Ge(111), with one H on each top Ge atom", "what_changes": "the halogen X", "about": "These values are gathered from the members' own records, and the series may have further members that aren't given here. A pair of members is compared in the methods that have both. The methods disagree on it if two put it in opposite orders, each by more than any stated margin, and it's otherwise too close to tell if one is within that margin. Signs are counted likewise. A percentage is null where the mean size is within the margin. Agreement between methods doesn't show that they're right.", "quantities": [{"quantity": "the mean energy of HX(g) → HX(surface, split or whole), in eV", "methods_and_checks": ["r²SCAN+rVV10, on the lowest structures that a search on learned potentials and DFT's relaxations found. A mean or a change counts from the starting surface. RPBE, rev-vdW-DF2 and HSE06 are single points on the r²SCAN+rVV10 structures and lattice, and of those only rev-vdW-DF2 has dispersion. The cell keeps the untreated lattice, so a modified layer can be strained. Energies have no zero-point, thermal or spin–orbit terms, and none is a barrier. Against measurements, r²SCAN+rVV10 overbound atoms on metals by a mean 12% of their bonds (28% for halogens), where RPBE erred by 5%, and its shifts of levels were off by 38%. Both missed our marks. No binding energy was checked on a semiconductor."], "members": [{"member": "F", "note": "Back bonds broken in the cell: 1. Added atoms that lie beneath a neighbour: 0. Atoms other than H, N, O, S and halogens that lie over 1.2 Å from the starting places that they best match: 1 Ge (up to 1.4 Å). Still whole: 0 of the 1 HF. A whole HF that only dispersion holds didn't count, and would probably be lower.", "r²SCAN+rVV10": 0.26, "RPBE": 0.46, "rev-vdW-DF2": 0.27, "HSE06": 0.48}, {"member": "Cl", "note": "Back bonds broken in the cell: 1. Added atoms that lie beneath a neighbour: 0. Atoms other than H, N, O, S and halogens that lie over 1.2 Å from the starting places that they best match: 1 Ge (up to 1.4 Å). Still whole: 0 of the 1 HCl. A whole HCl that only dispersion holds didn't count, and would probably be lower.", "r²SCAN+rVV10": 0.02, "RPBE": 0.27, "rev-vdW-DF2": 0.0, "HSE06": 0.21}], "agreement": {"margin": 0.03, "all methods": {"on_each_member's_sign": {"agree": 1, "disagree": 0, "too_close_to_tell": 1}, "on_each_pair's_order": {"agree": 1, "disagree": 0}}, "RPBE against r²SCAN+rVV10": {"on_each_member's_sign": {"agree": 1, "disagree": 0, "too_close_to_tell": 1}, "on_each_pair's_order": {"agree": 1, "disagree": 0}, "mean_difference": 0.225, "mean_absolute_difference_as_percent_of_the_mean_size": 160.7, "mean_absolute_difference_in_changes_between_members_as_percent_of_their_mean_size": 20.8}, "rev-vdW-DF2 against r²SCAN+rVV10": {"on_each_member's_sign": {"agree": 1, "disagree": 0, "too_close_to_tell": 1}, "on_each_pair's_order": {"agree": 1, "disagree": 0}, "mean_difference": -0.005, "mean_absolute_difference_as_percent_of_the_mean_size": 10.7, "mean_absolute_difference_in_changes_between_members_as_percent_of_their_mean_size": 12.5}, "HSE06 against r²SCAN+rVV10": {"on_each_member's_sign": {"agree": 1, "disagree": 0, "too_close_to_tell": 1}, "on_each_pair's_order": {"agree": 1, "disagree": 0}, "mean_difference": 0.205, "mean_absolute_difference_as_percent_of_the_mean_size": 146.4, "mean_absolute_difference_in_changes_between_members_as_percent_of_their_mean_size": 12.5}}}, {"quantity": "the rise of the vacuum level over the slab's inside, in eV", "methods_and_checks": ["r²SCAN+rVV10, on the lowest structures that a search on learned potentials and DFT's relaxations found. A mean or a change counts from the starting surface. RPBE, rev-vdW-DF2 and HSE06 are single points on the r²SCAN+rVV10 structures and lattice, and of those only rev-vdW-DF2 has dispersion. The cell keeps the untreated lattice, so a modified layer can be strained. Energies have no zero-point, thermal or spin–orbit terms, and none is a barrier. Against measurements, r²SCAN+rVV10 overbound atoms on metals by a mean 12% of their bonds (28% for halogens), where RPBE erred by 5%, and its shifts of levels were off by 38%. Both missed our marks. No binding energy was checked on a semiconductor. A rebuilt layer's shift of levels depends on the structure that its search ended in, which all the methods share. In 76 such layers a second search moved it by a mean 22% (0.24 eV) in r²SCAN+rVV10, and by up to 2 eV, with a change of sign. It moved 78 plain overlayers' shifts by a mean 4%, and seven of those by 0.05 to 0.5 eV."], "members": [{"member": "F", "RPBE": 0.48, "rev-vdW-DF2": 0.48}, {"member": "Cl", "RPBE": 0.5, "rev-vdW-DF2": 0.5, "HSE06": 0.54}]}, {"quantity": "the energy to take off GeX(g), in eV", "methods_and_checks": ["r²SCAN+rVV10. Each value is one local removal from the lowest structure that a search found, with ligands from within 5 Å. What stays behind was only relaxed, so a value is an upper bound, and can jump by several eV between members with the atom that was within reach and how well its hole heals. All the methods share those structures, so their agreement doesn't make such a jump a trend in etching. None has been checked against a measurement. RPBE, rev-vdW-DF2 and HSE06 are single points on the r²SCAN+rVV10 structures and lattice, and of those only rev-vdW-DF2 has dispersion. The cell keeps the untreated lattice, so a modified layer can be strained. Energies have no zero-point, thermal or spin–orbit terms, and none is a barrier."], "members": [{"member": "F", "note": "Bonds cut: 3 Ge–Ge, 1 Ge–H and 1 Ge–F. It had none of its 1 ligand, and took 1 from other atoms. With the rest in its lowest known form it would be 3.44 eV in r²SCAN+rVV10, by a run with a doubt. Its own record lists a doubt.", "RPBE": 3.32, "rev-vdW-DF2": 3.75, "HSE06": 4.32}, {"member": "Cl", "note": "Bonds cut: 3 Ge–Ge, 1 Ge–H and 1 Ge–Cl. It had none of its 1 ligand, and took 1 from other atoms. With the rest in its lowest known form it would be 3.45 eV in r²SCAN+rVV10, by a run with a doubt. Its own record lists a doubt.", "RPBE": 3.29, "rev-vdW-DF2": 3.81, "HSE06": 4.31}]}]}